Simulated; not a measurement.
{"formula": "SrCu2(BO3)2", "space_group": "I-42m", "property": "effective masses", "method": {"name": "r²SCAN without spin–orbit coupling or phonons, as the bare bands' conductivity masses, averaged over each edge's carriers at 300 K", "program": "The DFT code and BoltzTraP2 26.3.1"}, "notes": ["A carrier's mass is the harmonic mean over directions.", "The distance to the next band is the least at one k-point, among the states within 0.1 eV of the edge.", "The masses are averaged over magnetic domains.", "The moments are held in their order, which a real crystal may have lost at 300 K. Another order, even of nearly the same energy, can halve or double a heavy mass.", "Values are capped at 50 mₑ. A heavier mass is only rough, and the interpolation's noise can make it far too light.", "Coordinates of k are in the reciprocal axes of the conventional cell.", "The remaining notes are on the crystal's structure and ground state.", "A non-collinear magnetic order, of which none was calculated, may be lower.", "r²SCAN can choose the wrong magnetic order, or give one to a crystal that really has none."], "caution": "Some of these results are doubtful; see the notes after them.", "structure": {"cell": {"a": 8.994, "c": 6.689}, "sites": [["Sr", "4c", 0, 0.5, 0], ["Cu", "8i", 0.1149, 0.1149, 0.2203], ["B", "8i", 0.2042, 0.2042, 0.759], ["O", "8i", 0.0984, 0.0984, 0.7911], ["O", "16j", 0.1462, 0.3281, 0.244]], "relaxed_in": "r²SCAN", "starting_structure": "a measured one from the Crystallography Open Database"}, "values": {"electron_mass_mₑ": 2.4, "electron_masses_by_direction_mₑ": {"in the ab plane": 1.7, "along c": 18}, "electron_density_of_states_mass_mₑ": 3.3, "effective_density_of_conduction_states_at_300_K_per_cm3": 1.5e+20, "conduction_bottom_at": "zone-boundary point k = (1, 0, 0)", "distance_to_the_next_conduction_band_of_its_spin_eV": 0.36, "hole_mass_mₑ": 5.1, "hole_masses_by_direction_mₑ": {"in the ab plane": 3.5, "along c": "over 50"}, "hole_density_of_states_mass_mₑ": 11, "effective_density_of_valence_states_at_300_K_per_cm3": 9.7e+20, "valence_top_at": "near k = (0.42, 0, 0)", "distance_to_the_next_valence_band_of_its_spin_eV": 0.13}, "ground_state": {"method": "r²SCAN", "program": "dft", "energy_above_hull_meV_per_atom": 35, "magnetic_order": "antiferromagnetic"}, "notes_on_the_results": {"notes": ["Holes, whose edge lies at a point near k = (0.42, 0, 0): 3.46 mₑ in the ab plane and 150 along c, with a harmonic mean of 5.13. Their density-of-states mass, with all bands and valleys, is 11.4 mₑ. At the edge's own wavevector, the next band of its spin lies 0.44 eV lower. Among the states within 0.1 eV of the edge, that vertical distance falls to about 0.13 eV.", "The gap of these bands, 1.48 eV, is well under HSE06's, 3.84, but HSE06 can overstate the gaps of such compounds, so either may be the nearer.", "The remaining notes are on the crystal's structure and ground state.", "Without a U, the gap in r²SCAN of a compound with moments on an open d shell can be several times too narrow."], "on_the_method": {"known_error": "We have no test on magnets or on bands as narrow as its holes', whose masses depend strongly on the functional, and whose real carriers often hop as small polarons."}}, "run_times": {"this_property": ["r²SCAN single point with band energies, 6 runs (22 atoms, 192 k-points, spin-polarised): from 72 s (bands at 57 k-points) to 3.0 min (bands at 320 k-points) on 16 vCPUs, summing to 13 min.", "BoltzTraP2, band interpolation and Boltzmann transport (22 atoms, 8 bands, 567 irreducible k-points): 7 s on 4 vCPUs (AMD EPYC).", "Together these used 3.4 vCPU-hours."]}}